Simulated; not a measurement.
{"formula": "CrRh3Pt12", "space_group": "P4/mmm", "property": "magnetocrystalline anisotropy and orbital moments", "method": {"name": "r²SCAN with spin–orbit coupling, in the projected form, by second variation, summed by tetrahedra", "program": "dft", "known_error": "On 20 ferromagnetic metals in our tests, given their measured structures and orders, it had the measured easy direction for 16 and the anisotropy constant within a factor of two for 10, but another order can reverse its sign. r²SCAN has no unique form for spins that can tilt. On 60 random magnets with small cells, in the DFT code but with smearing, older PAW data and coarser k-meshes, the spin–orbit part in its multicollinear form, which we trust less, differed from the projected form's by a median of 21%, and had the other sign for 6. In the projected form, second variation came within 10% of self-consistent runs for 56 of the 58 of those that had both."}, "notes": ["With so heavy an element, second variation can be a third off a self-consistent result.", "The anisotropy is for 0 K, and includes the dipolar energy. We haven't tested the orbital moments against measurements.", "An element's sites are numbered as they come in the structure.", "The remaining notes are on the crystal's structure and ground state.", "r²SCAN puts the magnetic metals Cr, Fe and Co too low in energy beside many of their compounds, so one that has been made can seem unstable, most of all where that element is among its competing phases.", "r²SCAN can give a metal moments that are too large, or that the real one lacks, and can choose the wrong order."], "caution": "The crystal's structure or ground state is in some doubt; see the notes after the results.", "values": {"anisotropy_constant_MJ_per_m3": -2.15, "anisotropy_energy_meV_per_magnetic_atom": -3.2, "easy_plane_at_right_angles_to": "c", "direction_is_clear_of_the_k_point_error": true, "spin_magnetisation_T": 0.09, "orbital_moments_μB": {"spins along c": {"Cr": 0.118, "Rh1": 0.055, "Rh2": 0.015, "Pt1": 0.085, "Pt2": 0.049, "Pt3": 0.058, "Pt4": 0.064, "Pt5": 0.065}, "spins along [110]": {"Cr": 0.144, "Rh1": 0.038, "Rh2": 0.036, "Pt1": 0.066, "Pt2": 0.079, "Pt3": 0.055, "Pt4": 0.071, "Pt5": 0.061}}}, "structure": {"cell": {"a": 3.901, "c": 15.679}, "sites": [["Cr", "1a", 0, 0, 0], ["Rh", "1b", 0, 0, 0.5], ["Rh", "2g", 0, 0, 0.2509], ["Pt", "1c", 0.5, 0.5, 0], ["Pt", "1d", 0.5, 0.5, 0.5], ["Pt", "2h", 0.5, 0.5, 0.2491], ["Pt", "4i", 0, 0.5, 0.1237], ["Pt", "4i", 0, 0.5, 0.3751]], "relaxed_in": "r²SCAN", "starting_structure": "a calculated one from the Alexandria database"}, "ground_state": {"method": "r²SCAN", "program": "dft", "energy_above_hull_meV_per_atom": 11, "magnetic_order": "ferrimagnetic"}, "notes_on_the_results": {"notes": ["Spin–orbit coupling is added to the collinear state by second variation. In r²SCAN the spin moments within atomic spheres are Cr −3.13, Rh1 0.42, Rh2 0.85, Pt1 0.10, Pt2 0.40, Pt3 0.26, Pt4 0.19, Pt5 0.34 μB. The magnetic atoms are taken to be those of Cr.", "The spins lie in the plane at right angles to c. Along c they cost 3.19 meV per magnetic atom more, so K = −2.15 MJ/m³, to within about 0.13 from the k-points and how they are summed. Within the plane, [110] is easier than a by 0.45 meV per magnetic atom.", "In meV per magnetic atom, the energy along [110] less that along c is made of −2.92 from spin–orbit coupling in second variation with smearing, −0.18 from removing the smearing and −0.09 from the dipolar fields between the atoms (without a sample's shape). Half the change in each element's spin–orbit energy is Cr +0.16, Rh +0.38, Pt −4.47. That splits what two elements cause together equally between them, and would add up to the first part if second order were exact. Here the shares add up to −3.93, which is far from it, so they are at best a rough guide to which element causes the anisotropy.", "Orbital moments are means over a site's atoms, projected on orthogonalised (Löwdin) atomic orbitals, in second variation, and positive where parallel to the atom's spin.", "The anisotropy field 2|K|/M would be 60.8 T, but no field, magnetic hardness or energy product is given as a value where μ₀M is under 0.2 T.", "The dipolar part is summed over the spin density of the run without spin–orbit coupling. It leaves out each atom's field on itself, taking an atom to be all the points that lie nearest to it.", "In its projected form, r²SCAN sees the spin density only along the direction that is being tested, so a tilt of the spins away from that direction has no exchange field.", "The finest k-mesh has 5,400 points. The directions' energies are summed on it by tetrahedra, which have no smearing but converge more slowly with the k-mesh. The density, the spin and orbital moments and the elements' shares have a Gaussian smearing of 0.1 eV. The PAW data and the cutoff, of 627 eV, are the defaults of the DFT code.", "The remaining notes are on the crystal's structure and ground state.", "The ground state leaves out spin–orbit coupling, which is strong on Rh, and can change or remove the moments, and with them the order and any gap."]}, "run_times": {"this_property": ["r²SCAN single point (16 atoms, 200 k-points, spin-polarised): 62 s on 8 vCPUs (Intel Xeon).", "NumPy and SciPy, dipolar sum over the spin density: 10 s on 8 vCPUs (Intel Xeon).", "r²SCAN single point with force-theorem magnetic anisotropy, continued from the converged state, 2 runs (16 atoms, 200 k-points, spin-polarised): 6.1 min (1,600-point k-mesh for the non-self-consistent bands) and 14 min (5,400-point k-mesh for the non-self-consistent bands) on 8 vCPUs (Intel Xeon).", "Together these used 2.9 vCPU-hours."]}}